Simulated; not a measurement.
{"formula": "C14H12F2MnO6", "space_group": "P2_1/c", "property": "electric field gradients and quadrupole couplings", "method": {"name": "r²SCAN+rVV10", "program": "dft", "known_error": "In our tests on 74 crystals, none a known magnet or with a U, 83 quadrupole couplings lay typically 10% from the measured ones, but small ones can be far off, and in four salts with nearly degenerate d orbitals Fe's Mössbauer splittings were mostly 1.6 to 3 times too large."}, "notes": ["The gradients are for atoms at rest. Vzz is the tensor's principal value of largest size. A coupling is the size of eQVzz/h, for the isotope's tabulated quadrupole moment Q (Stone, IAEA, INDC(NDS)-0833, 2021). A site's number counts its element's sites in the structure's order.", "The gradients are those of the magnetic state, whose order, uneven filling of the orbitals or slight distortion can give a site a gradient or an asymmetry that the structure's symmetry forbids. Where it makes a site's atoms differ, the largest is given. An NQR line leaves out the hyperfine field of that order, which would split it.", "Our tests had no ²H. Where water or a CH₃, NH₃ or NH₄ group turns, a measured coupling is an average, and can be far smaller.", "The remaining notes are on the crystal's structure and ground state.", "Without a U, the gap in r²SCAN+rVV10 of a compound with moments on an open d shell can be several times too narrow.", "r²SCAN+rVV10 can choose the wrong magnetic order, or give one to a crystal that really has none."], "structure": {"cell": {"a": 14.227, "b": 6.531, "c": 7.251, "beta": 96.27}, "sites": [["Mn", "2a", 0, 0, 0], ["H", "4e", 0.0731, 0.1184, 0.4032], ["H", "4e", 0.0784, 0.1086, 0.6173], ["H", "4e", 0.2286, 0.0778, 0.9271], ["H", "4e", 0.2489, 0.0734, 0.391], ["H", "4e", 0.394, 0.0915, 0.09], ["H", "4e", 0.4122, 0.0597, 0.5631], ["C", "4e", 0.1329, 0.7454, 0.7984], ["C", "4e", 0.2296, 0.7484, 0.3983], ["C", "4e", 0.27, 0.5603, 0.4539], ["C", "4e", 0.2807, 0.5712, 0.9363], ["C", "4e", 0.3608, 0.5513, 0.5445], ["C", "4e", 0.371, 0.5771, 0.0303], ["C", "4e", 0.4087, 0.7336, 0.5813], ["O", "4e", 0.0742, 0.2046, 0.5132], ["O", "4e", 0.0842, 0.5906, 0.2884], ["O", "4e", 0.1022, 0.5775, 0.729], ["F", "4e", 0.4968, 0.7262, 0.6726]], "relaxed_in": "r²SCAN+rVV10", "starting_structure": "a measured one from the Crystallography Open Database"}, "values": {"sites": {"Mn": {"Vzz_1e21_V_per_m2": -1.55, "asymmetry": 0.63, "Vzz_axis": "at 66° to its shortest bond (to O)", "isotope": "55Mn", "quadrupole_coupling_size_MHz": 12.4, "highest_NQR_line_MHz": 3.48}, "H1": {"Vzz_1e21_V_per_m2": 3.7, "asymmetry": 0.15, "isotope": "2H", "quadrupole_coupling_size_MHz": 0.255, "highest_NQR_line_MHz": 0.201}, "H2": {"Vzz_1e21_V_per_m2": 3.55, "asymmetry": 0.14, "isotope": "2H", "quadrupole_coupling_size_MHz": 0.246, "highest_NQR_line_MHz": 0.193}, "H3": {"Vzz_1e21_V_per_m2": 2.86, "asymmetry": 0.05, "isotope": "2H", "quadrupole_coupling_size_MHz": 0.198, "highest_NQR_line_MHz": 0.151}, "H4": {"Vzz_1e21_V_per_m2": 2.89, "asymmetry": 0.05, "isotope": "2H", "quadrupole_coupling_size_MHz": 0.2, "highest_NQR_line_MHz": 0.152}, "H5": {"Vzz_1e21_V_per_m2": 2.93, "asymmetry": 0.07, "isotope": "2H", "quadrupole_coupling_size_MHz": 0.203, "highest_NQR_line_MHz": 0.156}, "H6": {"Vzz_1e21_V_per_m2": 2.93, "asymmetry": 0.07, "isotope": "2H", "quadrupole_coupling_size_MHz": 0.202, "highest_NQR_line_MHz": 0.155}, "C1": {"Vzz_1e21_V_per_m2": 3.81, "asymmetry": 0.46}, "C2": {"Vzz_1e21_V_per_m2": 1.95, "asymmetry": 0.56}, "C3": {"Vzz_1e21_V_per_m2": 3.4, "asymmetry": 0.06}, "C4": {"Vzz_1e21_V_per_m2": 3.36, "asymmetry": 0.02}, "C5": {"Vzz_1e21_V_per_m2": 2.21, "asymmetry": 0.29}, "C6": {"Vzz_1e21_V_per_m2": 2.17, "asymmetry": 0.25}, "C7": {"Vzz_1e21_V_per_m2": -4.68, "asymmetry": 0.74}, "O1": {"Vzz_1e21_V_per_m2": -14.5, "asymmetry": 0.67, "isotope": "17O", "quadrupole_coupling_size_MHz": 8.99, "highest_NQR_line_MHz": 2.51}, "O2": {"Vzz_1e21_V_per_m2": -14.6, "asymmetry": 0.5, "isotope": "17O", "quadrupole_coupling_size_MHz": 9.05, "highest_NQR_line_MHz": 2.6}, "O3": {"Vzz_1e21_V_per_m2": -13.2, "asymmetry": 0.58, "isotope": "17O", "quadrupole_coupling_size_MHz": 8.16, "highest_NQR_line_MHz": 2.31}, "F": {"Vzz_1e21_V_per_m2": 27.0, "asymmetry": 0.2}}}, "ground_state": {"method": "r²SCAN+rVV10", "program": "dft", "energy_above_hull_meV_per_atom": 206, "magnetic_order": "antiferromagnetic"}, "notes_on_the_results": {"notes": ["By Löwdin's projections, Mn's d orbitals hold 5.20 electrons, and dxy + dx²−y² − (dxz + dyz)/2 − dz² is −0.01, with z along the axis of Vzz. These counts move charge from anions to cations, so they compare only between sites with like neighbours, and to about 0.03 electron. A positive imbalance makes Vzz more positive, but uneven p orbitals, which aren't counted, often outweigh it."]}, "run_times": {"this_property": ["r²SCAN+rVV10 single point with electric field gradients (70 atoms, 60 k-points, spin-polarised): 99 s on 16 vCPUs (AMD EPYC).", "r²SCAN+rVV10 single point (70 atoms, 60 k-points, spin-polarised): 96 s on 16 vCPUs (AMD EPYC).", "Together these used 52 vCPU-minutes."]}}